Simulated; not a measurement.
{"material": "Zn on β-Ga₂O₃(-201)", "family": "contacts to zinc oxide and gallium oxide", "design": {"semiconductor": "beta-Ga2O3", "face": "(-201)", "contact": "Zn"}, "name": "Zn on β-Ga₂O₃(-201)", "semiconductor": "beta-Ga2O3", "semiconductor_face": "(-201)", "contact": "Zn", "contact_structure": "hcp", "contact_space_group": "P6_3/mmc", "spin": "none, so any magnetic order is left out", "terminating_element": null, "segregated_element": null, "method": "Periodic cells of alternating semiconductor and contact, each with two interfaces and its own orientation of the contact, which takes the strain. The learned potential PET-MAD chose each cell's endings and arrangement. The DFT code then relaxed all but the semiconductor's middle in r²SCAN (with that build's own PAW datasets, at 540 eV). That build's own runs of the bulk crystals set its energies and levels against tables of the crystals' lattices, energies of formation and HSE06 band edges. Those tables and the comparison with measurements were made beforehand, with older builds of the DFT code. A barrier joins r²SCAN's Fermi level to the bulk's HSE06 band edges through the electrostatic potential in that middle. It and the interface energy are means of the cell's two interfaces. The interface energy is against the bulk semiconductor and the strained contact, whose strain energy is the learned potential's, at the chemical potentials given, which are in the middle of any range that is left free, and against the pure element for any added atoms. That with no reservoir has each cell at the potentials that favour it least, of those that the two crystals allow. A relaxation has settled once its forces are under 0.12 eV/Å and the next step promises under 0.03 eV, or once they are under 0.35 eV/Å and two steps have gained under 0.03 eV.", "check_against_measurements": {"summary": "This method failed its comparison with measurements on such contacts. Against published electron barriers of 28 contacts on ZnO and β-Ga₂O₃, it was 0.57 eV off (root mean square), and 0.28 eV too low on average. The difference between two contacts was 0.75 eV off, which is worse than the 0.25 eV of predicting none, as it makes barriers vary with the metal far more than measured ones do. Compounds and interface energies are unchecked. That comparison came before the search was made to favour stoichiometric faces, and a rerun of most of its cases was still worse than predicting none. The calculated gaps of ZnO and β-Ga₂O₃ are only 2.50 and 4.19 eV, against a measured 3.35 (as quoted in Allen's thesis, University of Canterbury, 2008) and 4.88 (as quoted by Mock et al., Physical Review B 96, 245205, 2017), so hole barriers are probably too low. So these values are this method's, and aren't known to be a real contact's.", "properties": {}}, "notes": ["every interface is clean and at 0 K; the search lets the outer 3 to 4 Å of each crystal mix, which for a reactive metal can take up most or all of the contact, as that may be only 11 Å thick", "the search is short and can miss the lowest arrangement, and the barriers have no image lowering or band bending", "the k-mesh is shifted to leave out the zone's centre, so states at a band's very edge aren't sampled; a negative barrier means that the Fermi level lies in the band, and its size is rough", "in choosing the cells, any more or less O than a stoichiometric face has was priced at whichever end of the semiconductor's range of chemical potentials favours it least"], "caution": "Some of these results are doubtful; see the notes after them.", "electron_barrier_eV": 0.51, "hole_barrier_eV": 3.68, "hse06_band_gap_eV": 4.19, "interface_energy_J_per_m2": null, "interface_energy_with_no_reservoir_J_per_m2": null, "values_are": "means over the cells", "cells_without_a_result": 0, "barrier_standard_error_eV": null, "barrier_standard_error_is": null, "chemical_potentials_against_the_elements_eV": {"Ga": -2.61, "O": -1.74, "Zn": 0.0}, "cells": [{"contact_face": "(0001)", "contact_strains_percent": [0.1, -6.5], "area_angstrom2": 67.2, "formula": "Ga54O81Zn75", "electron_barrier_eV": 0.61, "hole_barrier_eV": 3.57, "interface_energy_J_per_m2": null, "rough_electron_barriers_at_the_semiconductors_upper_and_lower_faces_from_the_field_in_its_middle_eV": null, "k_mesh": [4, 4, 1], "largest_force_eV_per_angstrom": 0.103, "relaxation_settled": true, "thickest_mixed_layer_angstrom": 0.0, "contact_atoms": 75, "contact_atoms_over_3.6_angstrom_from_the_semiconductors": 53, "structure_from_the_learned_potential": {"lattice_angstrom": [[4.557, 7.369, 0.0], [-4.557, 7.369, 0.0], [-2.247, -2.944, 38.397]], "species": ["Zn", "Zn", "Zn", "Zn", "Zn", "Zn", "Zn", "Zn", "Zn", "Zn", "Zn", "Zn", "Zn", "Zn", "Zn", "Zn", "Zn", "Zn", "Zn", "Zn", "Zn", "Zn", "Zn", "Zn", "Zn", "Zn", "Ga", "Ga", "Ga", "O", "O", "O", "O", "O", "O", "O", "O", "O", "Ga", "Ga", "Ga", "Ga", "Ga", "Ga", "O", "O", "O", "O", "O", "O", "O", "O", "O", "Ga", "Ga", "Ga", "Ga", "Ga", "Ga", "O", "O", "O", "O", "O", "O", "O", "O", "O", "Ga", "Ga", "Ga", "Ga", "Ga", "Ga", "O", "O", "O", "O", "O", "O", "O", "O", "O", "Ga", "Ga", "Ga", "Ga", "Ga", "Ga", "O", "O", "O", "O", "O", "O", "O", "O", "O", "Ga", "Ga", "Ga", "Ga", "Ga", "Ga", "O", "O", "O", "O", "O", "O", "O", "O", "O", "Ga", "Ga", "Ga", "Ga", "Ga", "Ga", "O", "O", "O", "O", "O", "O", "O", "O", "O", "Ga", "Ga", "Ga", "Ga", "Ga", "Ga", "O", "O", "O", "O", "O", "O", "O", "O", "O", "Ga", "Ga", "Ga", "Ga", "Ga", "Ga", "O", "O", "O", "O", "O", "O", "O", "O", "O", "Ga", "Ga", "Ga", "Zn", "Zn", "Zn", "Zn", "Zn", "Zn", "Zn", "Zn", "Zn", "Zn", "Zn", "Zn", "Zn", "Zn", "Zn", "Zn", "Zn", "Zn", "Zn", "Zn", "Zn", "Zn", "Zn", "Zn", "Zn", "Zn", "Zn", "Zn", "Zn", "Zn", "Zn", "Zn", "Zn", "Zn", "Zn", "Zn", "Zn", "Zn", "Zn", "Zn", "Zn", "Zn", "Zn", "Zn", "Zn", "Zn", "Zn", "Zn", "Zn"], "cartesian_positions_angstrom": [[-1.699, 11.055, -15.699], [-3.952, 7.411, -15.043], [-1.672, 3.698, -15.28], [0.61, 12.27, -15.212], [2.912, 6.165, -15.019], [0.554, 7.368, -15.292], [2.818, 8.581, -15.85], [-1.595, 8.664, -14.869], [0.614, 4.939, -14.692], [0.577, 2.502, -14.837], [0.655, 9.788, -14.745], [-1.718, 6.189, -14.396], [-3.086, 8.536, -12.789], [1.592, 11.293, -12.886], [1.49, 6.313, -12.75], [-0.757, 12.316, -12.574], [-0.79, 2.604, -12.455], [1.514, 3.745, -12.459], [3.728, 7.432, -12.59], [-0.849, 9.686, -12.453], [1.467, 8.749, -12.371], [-0.737, 5.226, -12.245], [-3.127, 6.244, -11.948], [-3.019, 8.491, -10.3], [-1.531, 11.334, -10.241], [1.492, 11.448, -10.285], [0.028, 8.674, -10.204], [3.021, 8.631, -10.151], [0.004, 3.942, -10.109], [1.473, 3.035, -9.324], [0.033, 10.415, -9.326], [-3.03, 5.706, -9.2], [3.044, 5.632, -9.228], [-1.517, 3.054, -9.302], [-1.428, 8.048, -9.245], [0.005, 5.573, -9.151], [1.512, 8.034, -9.193], [-0.054, 0.696, -9.209], [-0.017, 13.757, -8.462], [1.543, 6.337, -8.456], [-1.506, 6.407, -8.45], [1.519, 2.86, -7.428], [0.0, 10.265, -7.424], [-1.526, 2.897, -7.373], [1.514, 11.189, -6.935], [-1.529, 11.165, -6.945], [0.009, 3.788, -6.921], [-0.011, 13.57, -6.63], [1.52, 6.203, -6.627], [-1.507, 6.204, -6.627], [-3.035, 8.576, -6.662], [3.031, 8.598, -6.645], [0.003, 8.611, -6.644], [-1.515, 7.947, -5.595], [-0.003, 0.572, -5.594], [1.515, 7.946, -5.591], [3.035, 5.224, -5.589], [0.002, 5.228, -5.584], [-3.043, 5.237, -5.585], [3.036, 6.974, -4.591], [0.002, 6.974, -4.59], [-3.039, 6.974, -4.592], [-1.521, 4.556, -4.614], [-0.002, 11.926, -4.611], [1.519, 4.561, -4.602], [-1.52, 9.446, -4.394], [0.0, 2.077, -4.397], [1.519, 9.448, -4.391], [-1.519, 2.919, -3.778], [0.0, 10.288, -3.778], [1.519, 2.919, -3.778], [3.038, 6.838, -2.711], [-0.0, 6.838, -2.711], [-3.038, 6.838, -2.711], [-1.519, 7.698, -2.136], [0.0, 0.329, -2.136], [1.519, 7.698, -2.136], [3.038, 5.181, -1.928], [-0.0, 5.181, -1.928], [-3.038, 5.181, -1.928], [-1.519, 2.778, -1.917], [0.0, 10.147, -1.917], [1.519, 2.778, -1.917], [-1.519, 4.521, -0.912], [-0.0, 11.89, -0.912], [1.519, 4.521, -0.912], [-1.519, 9.18, -0.887], [0.0, 1.811, -0.887], [1.519, 9.18, -0.887], [-1.519, 10.923, 0.118], [-0.0, 3.554, 0.118], [1.519, 10.923, 0.118], [3.038, 8.52, 0.129], [-0.0, 8.52, 0.129], [-3.038, 8.52, 0.129], [-1.519, 6.003, 0.337], [0.0, 13.372, 0.337], [1.519, 6.003, 0.337], [3.038, 6.863, 0.912], [-0.0, 6.863, 0.912], [-3.038, 6.863, 0.912], [-1.519, 10.782, 1.979], [-0.0, 3.413, 1.979], [1.519, 10.782, 1.979], [-1.519, 4.273, 2.554], [-0.0, 11.642, 2.554], [1.519, 4.273, 2.554], [-1.519, 9.124, 2.762], [-0.0, 1.755, 2.762], [1.519, 9.124, 2.762], [3.038, 6.722, 2.774], [0.0, 6.722, 2.774], [-3.038, 6.722, 2.774], [3.038, 8.465, 3.778], [-0.0, 8.465, 3.778], [-3.038, 8.465, 3.778], [-1.519, 5.754, 3.804], [-0.0, 13.123, 3.804], [1.519, 5.754, 3.804], [-1.519, 7.498, 4.821], [0.002, 0.132, 4.81], [1.525, 7.493, 4.833], [3.037, 5.111, 4.843], [0.0, 5.112, 4.852], [-3.036, 5.109, 4.842], [-1.517, 2.559, 5.064], [0.004, 9.93, 5.052], [1.502, 2.558, 5.057], [-1.526, 10.802, 5.561], [-0.009, 3.45, 5.61], [1.522, 10.812, 5.589], [-4.545, 7.376, 6.65], [-1.504, 7.336, 6.666], [1.534, 7.35, 6.685], [0.007, 8.195, 7.283], [-3.022, 8.192, 7.29], [3.056, 8.193, 7.314], [0.045, 13.084, 7.424], [-1.543, 10.668, 7.431], [-1.497, 5.697, 7.488], [1.536, 10.66, 7.467], [-0.008, 3.289, 7.494], [1.52, 5.698, 7.523], [3.096, 5.071, 8.398], [-3.025, 9.73, 8.394], [0.048, 9.711, 8.452], [-3.028, 5.028, 8.486], [-0.002, 5.044, 8.538], [3.014, 9.706, 8.525], [-0.076, 11.434, 9.439], [1.519, 9.013, 9.55], [-1.524, 4.08, 9.552], [-1.499, 9.063, 9.544], [1.497, 3.941, 9.617], [0.009, 1.67, 9.606], [-3.024, 6.471, 9.783], [3.038, 6.449, 9.806], [0.014, 6.469, 9.862], [0.008, 14.681, 10.412], [-1.515, 7.384, 10.397], [1.533, 7.382, 10.434], [-1.356, 10.807, 10.771], [0.301, 3.095, 11.028], [-1.978, 4.275, 11.478], [-1.53, 8.962, 12.574], [0.683, 10.279, 12.622], [2.95, 6.63, 12.64], [-3.922, 7.995, 12.752], [0.665, 12.76, 12.87], [3.168, 9.567, 12.919], [0.747, 7.748, 12.966], [-1.583, 6.449, 12.805], [0.471, 4.866, 12.856], [-1.654, 11.478, 13.149], [-3.038, 9.566, 14.599], [3.876, 8.254, 15.114], [1.588, 9.474, 15.022], [-2.978, 6.984, 15.018], [-0.671, 8.212, 15.277], [-0.629, 5.719, 15.028], [-0.676, 13.128, 15.217], [1.638, 11.898, 15.669], [1.626, 4.549, 15.36], [-0.642, 10.651, 15.588], [1.694, 7.058, 15.845], [-0.596, 3.31, 15.827], [0.552, 7.906, 18.144], [-1.677, 4.186, 18.179], [0.602, 10.363, 18.674], [-1.702, 6.693, 17.32], [0.65, 12.869, 18.101], [-1.592, 11.71, 17.774], [-1.659, 9.227, 17.639], [-3.958, 7.993, 17.577], [2.982, 6.729, 18.583], [0.678, 2.995, 18.484], [2.766, 9.071, 17.526], [0.596, 5.405, 17.595], [-0.607, 8.576, 20.438], [1.674, 12.193, 20.536], [-0.573, 10.999, 21.088], [-2.91, 7.307, 20.134], [-0.53, 13.543, 21.183], [1.826, 4.85, 20.169], [-2.874, 9.738, 20.897], [3.871, 8.623, 20.159], [1.646, 7.324, 20.803], [-0.539, 3.712, 20.857], [1.748, 9.798, 21.326], [-0.62, 6.103, 19.887]]}, "structure_relaxed_in_r2scan": {"lattice_angstrom": [[4.557, 7.369, 0.0], [-4.557, 7.369, 0.0], [-2.374, -2.817, 38.376]], "species": ["Zn", "Zn", "Zn", "Zn", "Zn", "Zn", "Zn", "Zn", "Zn", "Zn", "Zn", "Zn", "Zn", "Zn", "Zn", "Zn", "Zn", "Zn", "Zn", "Zn", "Zn", "Zn", "Zn", "Zn", "Zn", "Zn", "Ga", "Ga", "Ga", "O", "O", "O", "O", "O", "O", "O", "O", "O", "Ga", "Ga", "Ga", "Ga", "Ga", "Ga", "O", "O", "O", "O", "O", "O", "O", "O", "O", "Ga", "Ga", "Ga", "Ga", "Ga", "Ga", "O", "O", "O", "O", "O", "O", "O", "O", "O", "Ga", "Ga", "Ga", "Ga", "Ga", "Ga", "O", "O", "O", "O", "O", "O", "O", "O", "O", "Ga", "Ga", "Ga", "Ga", "Ga", "Ga", "O", "O", "O", "O", "O", "O", "O", "O", "O", "Ga", "Ga", "Ga", "Ga", "Ga", "Ga", "O", "O", "O", "O", "O", "O", "O", "O", "O", "Ga", "Ga", "Ga", "Ga", "Ga", "Ga", "O", "O", "O", "O", "O", "O", "O", "O", "O", "Ga", "Ga", "Ga", "Ga", "Ga", "Ga", "O", "O", "O", "O", "O", "O", "O", "O", "O", "Ga", "Ga", "Ga", "Ga", "Ga", "Ga", "O", "O", "O", "O", "O", "O", "O", "O", "O", "Ga", "Ga", "Ga", "Zn", "Zn", "Zn", "Zn", "Zn", "Zn", "Zn", "Zn", "Zn", "Zn", "Zn", "Zn", "Zn", "Zn", "Zn", "Zn", "Zn", "Zn", "Zn", "Zn", "Zn", "Zn", "Zn", "Zn", "Zn", "Zn", "Zn", "Zn", "Zn", "Zn", "Zn", "Zn", "Zn", "Zn", "Zn", "Zn", "Zn", "Zn", "Zn", "Zn", "Zn", "Zn", "Zn", "Zn", "Zn", "Zn", "Zn", "Zn", "Zn"], "cartesian_positions_angstrom": [[-1.693, 10.915, -15.773], [-4.004, 7.29, -15.071], [-1.704, 3.551, -15.361], [0.563, 12.098, -15.157], [2.891, 6.013, -15.095], [0.534, 7.198, -15.439], [2.794, 8.425, -15.967], [-1.604, 8.532, -14.905], [0.6, 4.803, -14.652], [0.582, 2.395, -15.043], [0.716, 9.573, -14.684], [-1.728, 6.025, -14.551], [-3.15, 8.573, -12.81], [1.629, 11.24, -12.898], [1.472, 6.336, -12.876], [-0.696, 12.271, -12.608], [-0.751, 2.566, -12.603], [1.561, 3.753, -12.463], [3.733, 7.385, -12.727], [-0.839, 9.594, -12.51], [1.535, 8.732, -12.247], [-0.725, 5.214, -12.287], [-3.055, 6.246, -12.027], [-3.024, 8.516, -10.315], [-1.524, 11.365, -10.279], [1.491, 11.474, -10.327], [0.028, 8.692, -10.179], [2.976, 8.681, -10.141], [-0.005, 3.999, -10.155], [1.467, 3.06, -9.329], [0.021, 10.446, -9.308], [-3.042, 5.675, -9.138], [3.025, 5.61, -9.159], [-1.504, 3.093, -9.268], [-1.447, 8.072, -9.213], [0.002, 5.566, -9.068], [1.492, 8.076, -9.085], [-0.071, 0.699, -9.239], [-0.028, 13.771, -8.478], [1.532, 6.36, -8.437], [-1.519, 6.416, -8.454], [1.518, 2.882, -7.46], [-0.002, 10.284, -7.438], [-1.52, 2.922, -7.385], [1.512, 11.174, -6.876], [-1.532, 11.153, -6.891], [0.016, 3.778, -6.858], [-0.013, 13.586, -6.617], [1.52, 6.21, -6.59], [-1.514, 6.218, -6.604], [-3.039, 8.612, -6.632], [3.036, 8.634, -6.603], [-0.001, 8.645, -6.599], [-1.518, 7.962, -5.605], [-0.002, 0.586, -5.604], [1.516, 7.959, -5.598], [3.036, 5.234, -5.585], [0.004, 5.238, -5.575], [-3.043, 5.249, -5.585], [3.04, 6.982, -4.573], [-0.002, 6.982, -4.572], [-3.041, 6.982, -4.577], [-1.522, 4.57, -4.581], [-0.003, 11.939, -4.581], [1.522, 4.575, -4.564], [-1.521, 9.435, -4.356], [0.001, 2.066, -4.358], [1.519, 9.436, -4.352], [-1.519, 2.919, -3.778], [0.0, 10.288, -3.778], [1.519, 2.919, -3.778], [3.038, 6.838, -2.711], [0.0, 6.838, -2.711], [-3.038, 6.838, -2.711], [-1.519, 7.698, -2.136], [0.0, 0.329, -2.136], [1.519, 7.698, -2.136], [3.038, 5.181, -1.928], [0.0, 5.181, -1.928], [-3.038, 5.181, -1.928], [-1.519, 2.778, -1.917], [0.0, 10.147, -1.917], [1.519, 2.778, -1.917], [-1.519, 4.521, -0.912], [0.0, 11.89, -0.912], [1.519, 4.521, -0.912], [-1.519, 9.18, -0.887], [0.0, 1.811, -0.887], [1.519, 9.18, -0.887], [-1.519, 10.923, 0.118], [0.0, 3.554, 0.118], [1.519, 10.923, 0.118], [3.038, 8.52, 0.129], [0.0, 8.52, 0.129], [-3.038, 8.52, 0.129], [-1.519, 6.003, 0.337], [0.0, 13.372, 0.337], [1.519, 6.003, 0.337], [3.038, 6.863, 0.912], [0.0, 6.863, 0.912], [-3.038, 6.863, 0.912], [-1.519, 10.782, 1.979], [0.0, 3.413, 1.979], [1.519, 10.782, 1.979], [-1.519, 4.273, 2.554], [0.0, 11.642, 2.554], [1.519, 4.273, 2.554], [-1.519, 9.124, 2.762], [0.0, 1.755, 2.762], [1.519, 9.124, 2.762], [3.038, 6.722, 2.774], [0.0, 6.722, 2.774], [-3.038, 6.722, 2.774], [3.038, 8.465, 3.778], [0.0, 8.465, 3.778], [-3.038, 8.465, 3.778], [-1.519, 5.754, 3.804], [0.0, 13.123, 3.804], [1.519, 5.754, 3.804], [-1.518, 7.498, 4.808], [0.002, 0.13, 4.805], [1.529, 7.494, 4.821], [3.038, 5.093, 4.805], [-0.0, 5.095, 4.814], [-3.036, 5.094, 4.81], [-1.518, 2.58, 5.022], [0.007, 9.952, 5.005], [1.502, 2.58, 5.012], [-1.523, 10.797, 5.568], [-0.008, 3.446, 5.616], [1.522, 10.808, 5.6], [-4.544, 7.371, 6.67], [-1.5, 7.339, 6.678], [1.545, 7.365, 6.701], [0.012, 8.222, 7.233], [-3.019, 8.216, 7.247], [3.067, 8.227, 7.282], [0.026, 13.082, 7.431], [-1.53, 10.656, 7.408], [-1.493, 5.698, 7.467], [1.537, 10.665, 7.453], [-0.003, 3.296, 7.474], [1.526, 5.708, 7.494], [3.069, 5.062, 8.44], [-3.021, 9.734, 8.408], [0.059, 9.713, 8.45], [-3.03, 5.032, 8.501], [0.008, 5.035, 8.55], [3.039, 9.728, 8.555], [-0.072, 11.429, 9.432], [1.534, 8.996, 9.496], [-1.543, 4.107, 9.521], [-1.483, 9.05, 9.51], [1.551, 3.981, 9.541], [0.043, 1.705, 9.583], [-3.02, 6.513, 9.737], [3.058, 6.478, 9.819], [0.036, 6.495, 9.805], [0.028, 14.713, 10.428], [-1.497, 7.369, 10.413], [1.548, 7.39, 10.455], [-1.354, 10.765, 10.766], [0.491, 2.958, 11.258], [-1.815, 4.232, 11.512], [-1.577, 8.973, 12.58], [0.678, 10.366, 12.677], [2.924, 6.635, 12.908], [-3.957, 8.028, 12.744], [0.668, 12.801, 12.877], [3.044, 9.449, 12.836], [0.741, 7.845, 12.908], [-1.559, 6.455, 12.801], [0.539, 4.975, 12.825], [-1.634, 11.492, 13.117], [-2.96, 9.536, 14.761], [3.839, 8.257, 14.994], [1.619, 9.559, 15.06], [-2.967, 6.96, 14.921], [-0.646, 8.26, 15.199], [-0.595, 5.72, 15.05], [-0.617, 13.243, 15.833], [1.692, 11.944, 15.838], [1.68, 4.6, 15.285], [-0.585, 10.741, 15.481], [1.637, 7.111, 15.781], [-0.557, 3.299, 15.838], [0.495, 7.86, 18.102], [-1.687, 4.122, 18.218], [0.523, 10.304, 18.71], [-1.743, 6.634, 17.298], [0.619, 12.801, 18.2], [-1.63, 11.608, 17.739], [-1.689, 9.172, 17.502], [-4.011, 7.918, 17.39], [2.901, 6.652, 18.484], [0.656, 2.911, 18.406], [2.714, 9.031, 17.496], [0.584, 5.349, 17.558], [-0.676, 8.554, 20.368], [1.625, 12.148, 20.514], [-0.609, 10.93, 21.235], [-2.941, 7.292, 19.972], [-0.534, 13.505, 21.05], [1.844, 4.764, 20.166], [-2.933, 9.679, 20.857], [3.812, 8.582, 20.033], [1.592, 7.281, 20.699], [-0.578, 3.676, 20.773], [1.734, 9.739, 21.31], [-0.656, 6.068, 19.849]]}}, {"contact_face": "(10-10)", "contact_strains_percent": [-4.8, -6.5], "area_angstrom2": 67.2, "formula": "Ga54O81Zn75", "electron_barrier_eV": 0.4, "hole_barrier_eV": 3.79, "interface_energy_J_per_m2": null, "rough_electron_barriers_at_the_semiconductors_upper_and_lower_faces_from_the_field_in_its_middle_eV": null, "k_mesh": [4, 4, 1], "largest_force_eV_per_angstrom": 0.083, "relaxation_settled": true, "thickest_mixed_layer_angstrom": 0.0, "contact_atoms": 75, "contact_atoms_over_3.6_angstrom_from_the_semiconductors": 51, "structure_from_the_learned_potential": {"lattice_angstrom": [[4.557, 7.369, 0.0], [-4.557, 7.369, 0.0], [-0.921, 2.212, 38.411]], "species": ["Zn", "Zn", "Zn", "Zn", "Zn", "Zn", "Zn", "Zn", "Zn", "Zn", "Zn", "Zn", "Zn", "Zn", "Zn", "Zn", "Zn", "Zn", "Zn", "Zn", "Zn", "Zn", "Zn", "Zn", "Zn", "Zn", "Ga", "Ga", "Ga", "O", "O", "O", "O", "O", "O", "O", "O", "O", "Ga", "Ga", "Ga", "Ga", "Ga", "Ga", "O", "O", "O", "O", "O", "O", "O", "O", "O", "Ga", "Ga", "Ga", "Ga", "Ga", "Ga", "O", "O", "O", "O", "O", "O", "O", "O", "O", "Ga", "Ga", "Ga", "Ga", "Ga", "Ga", "O", "O", "O", "O", "O", "O", "O", "O", "O", "Ga", "Ga", "Ga", "Ga", "Ga", "Ga", "O", "O", "O", "O", "O", "O", "O", "O", "O", "Ga", "Ga", "Ga", "Ga", "Ga", "Ga", "O", "O", "O", "O", "O", "O", "O", "O", "O", "Ga", "Ga", "Ga", "Ga", "Ga", "Ga", "O", "O", "O", "O", "O", "O", "O", "O", "O", "Ga", "Ga", "Ga", "Ga", "Ga", "Ga", "O", "O", "O", "O", "O", "O", "O", "O", "O", "Ga", "Ga", "Ga", "Ga", "Ga", "Ga", "O", "O", "O", "O", "O", "O", "O", "O", "O", "Ga", "Ga", "Ga", "Zn", "Zn", "Zn", "Zn", "Zn", "Zn", "Zn", "Zn", "Zn", "Zn", "Zn", "Zn", "Zn", "Zn", "Zn", "Zn", "Zn", "Zn", "Zn", "Zn", "Zn", "Zn", "Zn", "Zn", "Zn", "Zn", "Zn", "Zn", "Zn", "Zn", "Zn", "Zn", "Zn", "Zn", "Zn", "Zn", "Zn", "Zn", "Zn", "Zn", "Zn", "Zn", "Zn", "Zn", "Zn", "Zn", "Zn", "Zn", "Zn"], "cartesian_positions_angstrom": [[-3.453, 7.107, -15.571], [1.046, 4.726, -15.186], [-1.229, 10.739, -15.852], [-1.35, 3.44, -15.315], [-1.317, 8.445, -14.787], [-3.606, 4.682, -14.818], [3.295, 5.879, -15.344], [-1.244, 5.922, -14.831], [1.015, 9.626, -14.651], [1.001, 2.234, -14.847], [-1.219, 0.99, -14.714], [1.013, 7.129, -14.554], [-2.237, 9.911, -12.512], [-2.245, 4.833, -12.455], [2.334, 7.613, -12.333], [-4.564, 6.303, -13.042], [0.06, 3.788, -12.929], [0.053, 11.132, -12.476], [0.007, 6.145, -11.978], [0.003, 1.351, -12.324], [-2.316, 7.367, -12.472], [-0.024, 8.602, -12.524], [2.318, 5.101, -12.628], [0.003, 4.001, -10.315], [-1.525, 11.351, -10.263], [-3.039, 8.648, -10.222], [1.497, 11.388, -10.186], [3.082, 8.605, -10.133], [0.04, 8.582, -10.096], [-1.579, 3.047, -9.353], [1.501, 3.106, -9.349], [3.063, 5.645, -9.244], [0.063, 10.393, -9.299], [-0.006, 5.686, -9.27], [-3.035, 5.611, -9.165], [-0.013, 0.715, -9.111], [1.558, 8.051, -9.126], [-1.488, 8.082, -9.166], [-1.505, 6.394, -8.456], [-0.009, 13.75, -8.449], [1.536, 6.311, -8.469], [1.512, 2.881, -7.472], [-1.519, 2.891, -7.41], [-0.004, 10.265, -7.371], [-0.002, 3.817, -6.967], [-1.532, 11.176, -6.948], [1.523, 11.18, -6.932], [-0.0, 13.571, -6.622], [-1.518, 6.206, -6.632], [1.517, 6.192, -6.636], [3.034, 8.612, -6.632], [-3.036, 8.616, -6.641], [0.001, 8.601, -6.634], [-1.523, 7.95, -5.593], [0.001, 0.585, -5.599], [1.519, 7.942, -5.59], [3.032, 5.228, -5.589], [-0.002, 5.226, -5.592], [-3.039, 5.236, -5.583], [3.037, 6.971, -4.592], [0.002, 6.97, -4.592], [-3.039, 6.975, -4.592], [-1.521, 4.557, -4.613], [-0.003, 11.923, -4.616], [1.515, 4.558, -4.611], [-1.519, 9.446, -4.388], [0.0, 2.076, -4.388], [1.519, 9.447, -4.388], [-1.519, 2.919, -3.778], [0.0, 10.288, -3.778], [1.519, 2.919, -3.778], [3.038, 6.838, -2.711], [-0.0, 6.838, -2.711], [-3.038, 6.838, -2.711], [-1.519, 7.698, -2.136], [0.0, 0.329, -2.136], [1.519, 7.698, -2.136], [3.038, 5.181, -1.928], [-0.0, 5.181, -1.928], [-3.038, 5.181, -1.928], [-1.519, 2.778, -1.917], [0.0, 10.147, -1.917], [1.519, 2.778, -1.917], [-1.519, 4.521, -0.912], [-0.0, 11.89, -0.912], [1.519, 4.521, -0.912], [-1.519, 9.18, -0.887], [0.0, 1.811, -0.887], [1.519, 9.18, -0.887], [-1.519, 10.923, 0.118], [-0.0, 3.554, 0.118], [1.519, 10.923, 0.118], [3.038, 8.52, 0.129], [-0.0, 8.52, 0.129], [-3.038, 8.52, 0.129], [-1.519, 6.003, 0.337], [0.0, 13.372, 0.337], [1.519, 6.003, 0.337], [3.038, 6.863, 0.912], [-0.0, 6.863, 0.912], [-3.038, 6.863, 0.912], [-1.519, 10.782, 1.979], [-0.0, 3.413, 1.979], [1.519, 10.782, 1.979], [-1.519, 4.273, 2.554], [-0.0, 11.642, 2.554], [1.519, 4.273, 2.554], [-1.519, 9.124, 2.762], [-0.0, 1.755, 2.762], [1.519, 9.124, 2.762], [3.038, 6.722, 2.774], [0.0, 6.722, 2.774], [-3.038, 6.722, 2.774], [3.038, 8.465, 3.778], [-0.0, 8.465, 3.778], [-3.038, 8.465, 3.778], [-1.519, 5.754, 3.804], [-0.0, 13.123, 3.804], [1.519, 5.754, 3.804], [-1.52, 7.5, 4.81], [0.0, 0.129, 4.821], [1.515, 7.492, 4.834], [3.038, 5.111, 4.852], [0.002, 5.109, 4.843], [-3.04, 5.107, 4.842], [-1.521, 2.561, 5.054], [-0.0, 9.928, 5.066], [1.538, 2.559, 5.058], [-1.509, 10.818, 5.612], [0.009, 3.432, 5.563], [1.519, 10.81, 5.591], [-1.53, 7.375, 6.65], [-0.014, 14.706, 6.667], [1.508, 7.35, 6.685], [3.033, 8.196, 7.285], [-3.052, 8.192, 7.291], [-0.016, 8.192, 7.312], [-1.562, 5.714, 7.428], [0.027, 3.299, 7.434], [-0.02, 13.066, 7.488], [1.503, 10.658, 7.471], [-1.509, 10.657, 7.497], [1.52, 5.698, 7.527], [-0.056, 5.069, 8.401], [-3.051, 9.73, 8.397], [2.991, 9.709, 8.46], [-3.048, 5.027, 8.485], [0.025, 9.704, 8.523], [3.042, 5.045, 8.54], [-1.442, 4.063, 9.444], [1.518, 9.01, 9.555], [0.004, 11.446, 9.55], [-0.019, 1.695, 9.55], [1.543, 3.939, 9.623], [-1.528, 9.036, 9.602], [0.002, 6.444, 9.811], [-3.054, 6.469, 9.783], [3.024, 6.471, 9.863], [-1.525, 7.309, 10.404], [4.553, 7.385, 10.402], [1.506, 7.38, 10.444], [-0.156, 3.44, 10.782], [-1.806, 10.468, 11.022], [0.474, 11.65, 11.473], [0.001, 1.591, 12.6], [2.366, 10.288, 12.621], [0.079, 6.648, 12.651], [-2.161, 8.025, 12.733], [-2.178, 5.407, 12.875], [-0.098, 9.549, 12.88], [2.288, 7.747, 12.994], [0.06, 13.808, 12.792], [2.581, 4.833, 12.873], [0.127, 4.124, 13.172], [-3.039, 9.592, 14.61], [-0.846, 8.282, 15.078], [1.437, 9.508, 15.033], [-3.12, 7.043, 14.995], [3.694, 8.255, 15.352], [-0.916, 13.159, 15.028], [-0.871, 5.803, 15.28], [1.369, 11.95, 15.563], [1.418, 4.593, 15.359], [-0.89, 3.32, 15.614], [1.289, 7.116, 15.917], [-0.886, 10.72, 15.716], [-2.363, 7.919, 18.464], [-2.142, 10.4, 18.15], [2.476, 5.486, 17.595], [2.401, 7.96, 18.204], [2.439, 10.434, 18.694], [-2.134, 5.51, 17.829], [0.189, 14.102, 17.353], [0.089, 1.867, 17.683], [0.123, 4.371, 17.746], [0.039, 6.788, 18.513], [0.142, 9.129, 17.548], [0.177, 11.616, 18.16], [-3.198, 9.73, 20.447], [1.283, 4.839, 20.08], [1.39, 7.28, 20.801], [1.291, 9.79, 21.319], [-3.186, 4.83, 20.447], [-3.336, 7.293, 21.15], [-0.964, 1.216, 20.372], [-0.904, 3.654, 21.158], [-0.958, 6.153, 20.861], [-0.815, 8.674, 20.362], [-0.979, 11.066, 21.185], [-0.87, 13.418, 19.984]]}, "structure_relaxed_in_r2scan": {"lattice_angstrom": [[4.557, 7.369, 0.0], [-4.557, 7.369, 0.0], [-0.849, 2.222, 38.358]], "species": ["Zn", "Zn", "Zn", "Zn", "Zn", "Zn", "Zn", "Zn", "Zn", "Zn", "Zn", "Zn", "Zn", "Zn", "Zn", "Zn", "Zn", "Zn", "Zn", "Zn", "Zn", "Zn", "Zn", "Zn", "Zn", "Zn", "Ga", "Ga", "Ga", "O", "O", "O", "O", "O", "O", "O", "O", "O", "Ga", "Ga", "Ga", "Ga", "Ga", "Ga", "O", "O", "O", "O", "O", "O", "O", "O", "O", "Ga", "Ga", "Ga", "Ga", "Ga", "Ga", "O", "O", "O", "O", "O", "O", "O", "O", "O", "Ga", "Ga", "Ga", "Ga", "Ga", "Ga", "O", "O", "O", "O", "O", "O", "O", "O", "O", "Ga", "Ga", "Ga", "Ga", "Ga", "Ga", "O", "O", "O", "O", "O", "O", "O", "O", "O", "Ga", "Ga", "Ga", "Ga", "Ga", "Ga", "O", "O", "O", "O", "O", "O", "O", "O", "O", "Ga", "Ga", "Ga", "Ga", "Ga", "Ga", "O", "O", "O", "O", "O", "O", "O", "O", "O", "Ga", "Ga", "Ga", "Ga", "Ga", "Ga", "O", "O", "O", "O", "O", "O", "O", "O", "O", "Ga", "Ga", "Ga", "Ga", "Ga", "Ga", "O", "O", "O", "O", "O", "O", "O", "O", "O", "Ga", "Ga", "Ga", "Zn", "Zn", "Zn", "Zn", "Zn", "Zn", "Zn", "Zn", "Zn", "Zn", "Zn", "Zn", "Zn", "Zn", "Zn", "Zn", "Zn", "Zn", "Zn", "Zn", "Zn", "Zn", "Zn", "Zn", "Zn", "Zn", "Zn", "Zn", "Zn", "Zn", "Zn", "Zn", "Zn", "Zn", "Zn", "Zn", "Zn", "Zn", "Zn", "Zn", "Zn", "Zn", "Zn", "Zn", "Zn", "Zn", "Zn", "Zn", "Zn"], "cartesian_positions_angstrom": [[-3.477, 7.159, -15.473], [1.089, 4.767, -15.066], [-1.215, 10.76, -15.873], [-1.318, 3.565, -15.004], [-1.32, 8.473, -14.752], [-3.576, 4.741, -14.828], [3.312, 5.895, -15.363], [-1.1, 6.083, -15.572], [1.052, 9.708, -14.494], [1.018, 2.284, -14.871], [-1.199, 1.023, -14.694], [1.029, 7.236, -14.761], [-2.23, 9.888, -12.486], [-2.188, 4.823, -12.535], [2.33, 7.609, -12.382], [-4.577, 6.326, -13.085], [0.133, 3.758, -12.829], [0.066, 11.165, -12.461], [0.014, 6.144, -12.191], [0.009, 1.349, -12.299], [-2.3, 7.331, -12.496], [-0.033, 8.601, -12.5], [2.341, 5.105, -12.647], [0.01, 3.982, -10.319], [-1.535, 11.344, -10.286], [-3.045, 8.614, -10.213], [1.493, 11.39, -10.22], [3.063, 8.583, -10.148], [0.01, 8.597, -10.099], [-1.591, 3.038, -9.342], [1.511, 3.086, -9.329], [3.056, 5.605, -9.192], [0.057, 10.403, -9.277], [-0.012, 5.63, -9.217], [-3.043, 5.584, -9.126], [-0.032, 0.717, -9.076], [1.536, 8.042, -9.114], [-1.494, 8.069, -9.124], [-1.509, 6.372, -8.459], [-0.015, 13.746, -8.451], [1.525, 6.306, -8.477], [1.514, 2.882, -7.478], [-1.522, 2.889, -7.435], [-0.003, 10.273, -7.386], [-0.005, 3.789, -6.922], [-1.532, 11.157, -6.898], [1.526, 11.16, -6.886], [-0.002, 13.57, -6.605], [-1.518, 6.203, -6.612], [1.515, 6.194, -6.622], [3.032, 8.63, -6.598], [-3.037, 8.632, -6.604], [0.001, 8.625, -6.596], [-1.522, 7.954, -5.598], [0.0, 0.589, -5.604], [1.518, 7.946, -5.596], [3.032, 5.231, -5.586], [-0.0, 5.226, -5.593], [-3.037, 5.237, -5.581], [3.034, 6.973, -4.579], [0.001, 6.972, -4.579], [-3.038, 6.977, -4.578], [-1.517, 4.565, -4.587], [-0.002, 11.931, -4.59], [1.514, 4.564, -4.587], [-1.519, 9.434, -4.355], [-0.0, 2.065, -4.357], [1.519, 9.434, -4.356], [-1.519, 2.919, -3.778], [0.0, 10.288, -3.778], [1.519, 2.919, -3.778], [3.038, 6.838, -2.711], [0.0, 6.838, -2.711], [-3.038, 6.838, -2.711], [-1.519, 7.698, -2.136], [0.0, 0.329, -2.136], [1.519, 7.698, -2.136], [3.038, 5.181, -1.928], [0.0, 5.181, -1.928], [-3.038, 5.181, -1.928], [-1.519, 2.778, -1.917], [0.0, 10.147, -1.917], [1.519, 2.778, -1.917], [-1.519, 4.521, -0.912], [0.0, 11.89, -0.912], [1.519, 4.521, -0.912], [-1.519, 9.18, -0.887], [0.0, 1.811, -0.887], [1.519, 9.18, -0.887], [-1.519, 10.923, 0.118], [0.0, 3.554, 0.118], [1.519, 10.923, 0.118], [3.038, 8.52, 0.129], [0.0, 8.52, 0.129], [-3.038, 8.52, 0.129], [-1.519, 6.003, 0.337], [0.0, 13.372, 0.337], [1.519, 6.003, 0.337], [3.038, 6.863, 0.912], [0.0, 6.863, 0.912], [-3.038, 6.863, 0.912], [-1.519, 10.782, 1.979], [0.0, 3.413, 1.979], [1.519, 10.782, 1.979], [-1.519, 4.273, 2.554], [0.0, 11.642, 2.554], [1.519, 4.273, 2.554], [-1.519, 9.124, 2.762], [0.0, 1.755, 2.762], [1.519, 9.124, 2.762], [3.038, 6.722, 2.774], [0.0, 6.722, 2.774], [-3.038, 6.722, 2.774], [3.038, 8.465, 3.778], [0.0, 8.465, 3.778], [-3.038, 8.465, 3.778], [-1.519, 5.754, 3.804], [0.0, 13.123, 3.804], [1.519, 5.754, 3.804], [-1.521, 7.499, 4.805], [-0.002, 0.13, 4.808], [1.51, 7.494, 4.823], [3.038, 5.096, 4.818], [0.0, 5.095, 4.81], [-3.04, 5.094, 4.813], [-1.526, 2.578, 5.013], [-0.002, 9.944, 5.031], [1.536, 2.577, 5.019], [-1.512, 10.815, 5.617], [0.004, 3.428, 5.566], [1.516, 10.808, 5.599], [-1.533, 7.37, 6.668], [-0.02, 14.707, 6.675], [1.495, 7.36, 6.7], [3.026, 8.219, 7.242], [-3.059, 8.213, 7.249], [-0.026, 8.221, 7.287], [-1.549, 5.714, 7.436], [0.014, 3.292, 7.41], [-0.029, 13.067, 7.469], [1.503, 10.663, 7.456], [-1.521, 10.663, 7.479], [1.514, 5.706, 7.505], [-0.035, 5.057, 8.434], [-3.058, 9.732, 8.404], [2.982, 9.713, 8.455], [-3.052, 5.029, 8.499], [0.002, 9.725, 8.548], [3.033, 5.037, 8.553], [-1.445, 4.061, 9.438], [1.506, 8.998, 9.508], [0.014, 11.468, 9.522], [-0.035, 1.692, 9.512], [1.495, 3.966, 9.566], [-1.556, 9.057, 9.573], [-0.012, 6.464, 9.819], [-3.063, 6.513, 9.727], [3.004, 6.5, 9.815], [-1.546, 7.326, 10.408], [4.54, 7.384, 10.411], [1.493, 7.389, 10.456], [-0.162, 3.408, 10.787], [-1.988, 10.328, 11.207], [0.297, 11.586, 11.51], [0.014, 1.574, 12.606], [2.334, 10.315, 12.574], [0.074, 6.631, 12.824], [-2.159, 8.041, 12.702], [-2.243, 5.397, 12.895], [-0.004, 9.408, 12.812], [2.279, 7.801, 12.981], [0.001, 13.796, 12.767], [2.508, 4.928, 12.828], [0.115, 4.101, 13.187], [-3.101, 9.546, 14.726], [-0.834, 8.253, 14.993], [1.419, 9.497, 15.04], [-3.14, 7.016, 14.87], [3.684, 8.259, 15.288], [-0.94, 13.139, 15.051], [-0.888, 5.797, 15.349], [1.346, 11.961, 15.608], [1.424, 4.569, 15.358], [-0.932, 3.328, 15.633], [1.286, 7.09, 15.938], [-0.896, 10.683, 15.648], [-2.32, 7.928, 18.394], [-2.119, 10.405, 18.158], [2.512, 5.482, 17.613], [2.466, 7.954, 18.164], [2.51, 10.42, 18.67], [-2.096, 5.497, 17.799], [0.268, 14.122, 17.263], [0.128, 1.873, 17.643], [0.164, 4.389, 17.727], [0.042, 6.745, 18.564], [0.128, 9.055, 17.489], [0.217, 11.59, 18.042], [-3.107, 9.715, 20.517], [1.306, 4.823, 20.094], [1.462, 7.278, 20.733], [1.406, 9.788, 21.204], [-3.098, 4.788, 20.321], [-3.372, 7.18, 20.998], [-0.896, 1.197, 20.378], [-0.848, 3.656, 21.163], [-0.953, 6.182, 21.031], [-0.722, 8.681, 20.256], [-0.833, 11.065, 21.295], [-0.824, 13.369, 19.947]]}}], "notes_on_the_results": {"why_null": "Values of barrier_standard_error_eV, barrier_standard_error_is, rough_electron_barriers_at_the_semiconductors_upper_and_lower_faces_from_the_field_in_its_middle_eV, interface_energy_J_per_m2 and interface_energy_with_no_reservoir_J_per_m2 that aren't known to be sound are left out.", "notes": ["at electron barriers under 0.31 eV the Fermi level is inside r²SCAN's own conduction band, whose electrons may hold the barrier up", "in cells 1 and 2 the thin contact has sheared, changed its structure or lost its order, as most atoms in its middle have left its crystal's sites, and the interface energy includes what that gained", "the learned potential has this contact's own cell up to 12% from r²SCAN's, so its choice of cells, and the strain energy that the interface energy rests on, are less sure", "the valence edge is the highest level on the k-mesh, without spin–orbit coupling, so the gap and the hole barrier may be a little over this method's converged values"]}, "run_times": ["structure search with the learned potential PET-MAD, 2 runs (210 atoms): 1,032 to 1,175 s each on 16 vCPUs (AMD EPYC).", "r²SCAN relaxation of a contact's cell, 2 runs (210 atoms): 214 to 322 s each on 32 vCPUs (Intel Xeon).", "r²SCAN single point of a contact's cell, 2 runs (210 atoms): 155 to 425 s each on 32 vCPUs (AMD EPYC, Intel Xeon).", "r²SCAN single point of the bulk semiconductor in the DFT code (10 atoms): 6 s on 16 vCPUs (AMD EPYC).", "r²SCAN single points of the bulk references in the DFT code, 4 runs (2 to 10 atoms): 3 to 8 s each on 8 vCPUs (AMD EPYC, Intel Xeon)."]}